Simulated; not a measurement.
{"formula": "W7Mo", "space_group": "R-3m", "property": "shifts of the vibrations at Γ with pressure", "method": {"name": "harmonic modes at Γ, from force constants by perturbation theory in r²SCAN, in cells with 2% less and more volume, with the shape and atoms relaxed", "program": "The DFT code, with our own scripts for the modes and their slopes", "known_error": "In our only test on a metal, Sb, the slope was nearly twice the measured one, while in 14 insulators without moments, half of 62 measured slopes, all under 10 cm⁻¹ per GPa, were met within 0.4."}, "notes": ["A Grüneisen parameter is −d ln ν/d ln V, and a slope is that times the frequency over the bulk modulus, both at zero pressure and 0 K.", "In our tests, two codes' Grüneisen parameters differed by up to 0.15 for lines above 170 cm⁻¹, and mostly by up to 0.4 for those from 90 to 150, and none under 90 was compared. For a line near 90 cm⁻¹ that pressure softens fast, they were −5.9 and −4.4.", "In our tests on 20 non-magnetic metals in r²SCAN, 1.5 times the k-points along each axis changed the highest line's Grüneisen parameter by 3% or less in 18, and by 10 and 14% in the other two.", "The k-points can move a metal's low modes far: in our tests a denser mesh raised one by half in one metal, and made a large imaginary one real in another.", "The values leave out spin–orbit coupling."], "caution": "Some of these results are doubtful; see the notes after them.", "structure": {"cell": {"a": 8.956, "c": 10.97}, "sites": [["W", "6c", 0, 0, 0.1251], ["W", "18h", 0.1666, 0.8334, 0.4583], ["W", "18h", 0.1666, 0.8334, 0.7083], ["Mo", "6c", 0, 0, 0.3751]], "relaxed_in": "r²SCAN", "starting_structure": "a calculated one from the Alexandria database"}, "values": {"highest_mode_slope_cm-1_per_GPa": 1.6, "highest_mode_gruneisen_parameter": 2.0, "least_gruneisen_parameter_of_modes_from_50_cm-1": 0.9, "modes": [{"frequency_cm-1": 135, "symmetry": "A2u", "allowed_in": "infrared", "gruneisen_parameter": 2.1, "slope_cm-1_per_GPa": 0.9, "kinetic_energy_and_motion": "W 100%"}, {"frequency_cm-1": 135, "symmetry": "A1g", "allowed_in": "Raman", "gruneisen_parameter": 2.0, "slope_cm-1_per_GPa": 0.9, "kinetic_energy_and_motion": "W 100%"}, {"frequency_cm-1": 136, "symmetry": "Eu", "allowed_in": "infrared", "gruneisen_parameter": 1.7, "slope_cm-1_per_GPa": 0.7, "kinetic_energy_and_motion": "W 100%"}, {"frequency_cm-1": 136, "symmetry": "Eg", "allowed_in": "Raman", "gruneisen_parameter": 1.7, "slope_cm-1_per_GPa": 0.7, "kinetic_energy_and_motion": "W 100%"}, {"frequency_cm-1": 137, "symmetry": "A2g", "allowed_in": "neither Raman nor infrared", "gruneisen_parameter": 1.7, "slope_cm-1_per_GPa": 0.8, "kinetic_energy_and_motion": "W 100%"}, {"frequency_cm-1": 137, "symmetry": "A1u", "allowed_in": "neither Raman nor infrared", "gruneisen_parameter": 1.7, "slope_cm-1_per_GPa": 0.8, "kinetic_energy_and_motion": "W 100%"}, {"frequency_cm-1": 138, "symmetry": "Eg", "allowed_in": "Raman", "gruneisen_parameter": 1.9, "slope_cm-1_per_GPa": 0.8, "kinetic_energy_and_motion": "W 100%"}, {"frequency_cm-1": 138, "symmetry": "Eu", "allowed_in": "infrared", "gruneisen_parameter": 2.0, "slope_cm-1_per_GPa": 0.9, "kinetic_energy_and_motion": "W 100%"}, {"frequency_cm-1": 141, "symmetry": "A2u", "allowed_in": "infrared", "gruneisen_parameter": 1.6, "slope_cm-1_per_GPa": 0.7, "kinetic_energy_and_motion": "W 94%"}, {"frequency_cm-1": 143, "symmetry": "Eg", "allowed_in": "Raman", "gruneisen_parameter": 1.8, "slope_cm-1_per_GPa": 0.8, "kinetic_energy_and_motion": "W 95%"}, {"frequency_cm-1": 145, "symmetry": "A1g", "allowed_in": "Raman", "gruneisen_parameter": 1.9, "slope_cm-1_per_GPa": 0.9, "kinetic_energy_and_motion": "W 86%"}, {"frequency_cm-1": 146, "symmetry": "Eu", "allowed_in": "infrared", "gruneisen_parameter": 1.7, "slope_cm-1_per_GPa": 0.8, "kinetic_energy_and_motion": "W 92%"}, {"frequency_cm-1": 152, "symmetry": "A2g", "allowed_in": "neither Raman nor infrared", "gruneisen_parameter": 0.9, "slope_cm-1_per_GPa": 0.4, "kinetic_energy_and_motion": "W 100%"}, {"frequency_cm-1": 157, "symmetry": "Eu", "allowed_in": "infrared", "gruneisen_parameter": 1.2, "slope_cm-1_per_GPa": 0.6, "kinetic_energy_and_motion": "W 91%"}, {"frequency_cm-1": 161, "symmetry": "Eg", "allowed_in": "Raman", "gruneisen_parameter": 1.2, "slope_cm-1_per_GPa": 0.6, "kinetic_energy_and_motion": "W 91%"}, {"frequency_cm-1": 166, "symmetry": "A2u", "allowed_in": "infrared", "gruneisen_parameter": 1.2, "slope_cm-1_per_GPa": 0.7, "kinetic_energy_and_motion": "W 85%"}, {"frequency_cm-1": 185, "symmetry": "A1g", "allowed_in": "Raman", "gruneisen_parameter": 1.77, "slope_cm-1_per_GPa": 1.0, "kinetic_energy_and_motion": "W 100%"}, {"frequency_cm-1": 186, "symmetry": "Eg", "allowed_in": "Raman", "gruneisen_parameter": 1.85, "slope_cm-1_per_GPa": 1.1, "kinetic_energy_and_motion": "W 100%"}, {"frequency_cm-1": 188, "symmetry": "Eu", "allowed_in": "infrared", "gruneisen_parameter": 1.63, "slope_cm-1_per_GPa": 1.0, "kinetic_energy_and_motion": "W 94%"}, {"frequency_cm-1": 191, "symmetry": "A2u", "allowed_in": "infrared", "gruneisen_parameter": 1.5, "slope_cm-1_per_GPa": 0.9, "kinetic_energy_and_motion": "W 90%"}, {"frequency_cm-1": 192, "symmetry": "A1g", "allowed_in": "Raman", "gruneisen_parameter": 1.9, "slope_cm-1_per_GPa": 1.2, "kinetic_energy_and_motion": "W 94%"}, {"frequency_cm-1": 195, "symmetry": "Eg", "allowed_in": "Raman", "gruneisen_parameter": 1.69, "slope_cm-1_per_GPa": 1.0, "kinetic_energy_and_motion": "W 91%"}, {"frequency_cm-1": 209, "symmetry": "A1g", "allowed_in": "Raman", "gruneisen_parameter": 1.56, "slope_cm-1_per_GPa": 1.0, "kinetic_energy_and_motion": "W 95%"}, {"frequency_cm-1": 210, "symmetry": "Eu", "allowed_in": "infrared", "gruneisen_parameter": 1.52, "slope_cm-1_per_GPa": 1.0, "kinetic_energy_and_motion": "W 95%"}, {"frequency_cm-1": 216, "symmetry": "Eg", "allowed_in": "Raman", "gruneisen_parameter": 1.82, "slope_cm-1_per_GPa": 1.2, "kinetic_energy_and_motion": "W 90%"}, {"frequency_cm-1": 223, "symmetry": "A1u", "allowed_in": "neither Raman nor infrared", "gruneisen_parameter": 2.25, "slope_cm-1_per_GPa": 1.6, "kinetic_energy_and_motion": "W 100%"}, {"frequency_cm-1": 226, "symmetry": "A2u", "allowed_in": "infrared", "gruneisen_parameter": 1.32, "slope_cm-1_per_GPa": 0.9, "kinetic_energy_and_motion": "Mo 62%, W 38%"}, {"frequency_cm-1": 243, "symmetry": "Eg", "allowed_in": "Raman", "gruneisen_parameter": 1.84, "slope_cm-1_per_GPa": 1.4, "kinetic_energy_and_motion": "Mo 67%, W 33%"}, {"frequency_cm-1": 251, "symmetry": "Eu", "allowed_in": "infrared", "gruneisen_parameter": 1.98, "slope_cm-1_per_GPa": 1.6, "kinetic_energy_and_motion": "Mo 65%, W 35%"}, {"frequency_cm-1": 257, "symmetry": "A1g", "allowed_in": "Raman", "gruneisen_parameter": 2.0, "slope_cm-1_per_GPa": 1.6, "kinetic_energy_and_motion": "Mo 75%, W 25%"}], "bulk_modulus_GPa": 316, "percent_change_of_axes_for_1_percent_of_volume": {"a": 0.34, "c": 0.33}}, "ground_state": {"method": "r²SCAN", "program": "dft", "energy_above_hull_meV_per_atom": 0, "magnetic_order": "none"}, "notes_on_the_results": {"notes": ["If it's really a metal, free electrons largely hide the infrared lines.", "A separate calculation of its harmonic spectrum, by frozen waves, found no imaginary mode at its own wavevectors."]}, "run_times": {"this_property": ["r²SCAN relaxation in a fixed cell, 5 runs (16 atoms, 500 k-points): from 10 s (1 step) to 62 s (3 steps) on 16 vCPUs, summing to 1.9 min.", "r²SCAN DFPT Γ-point phonons with their ground state, 3 runs (16 atoms, 500 k-points): 29 to 63 min each on 16 vCPUs, summing to 2.5 h.", "Together these used 40 vCPU-hours."]}}